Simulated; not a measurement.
{"formula": "CuV2F12", "space_group": "P-1", "property": "lattice thermal conductivity", "of": {"temperature_K": 600}, "method": {"name": "the phonons' Boltzmann equation with three-phonon, four-phonon and isotope scattering but none by spins, and wave-like tunnelling between branches, on forces from r²SCAN+rVV10", "program": "The DFT code, phono3py 4.13 and FourPhonon 1.3, with our own scripts for the force constants", "known_error": "In our tests near 300 K, some in PBEsol, crystals that were too anharmonic for this method or had imaginary modes came out at 0.3 to 4 times the measured value."}, "notes": ["The crystal is taken as perfectly ordered, and any mixing of its elements on one kind of site, as in a solid solution, would usually lower the conductivity, and greatly if their masses differ widely.", "The forces are those of the ferromagnetic state that was calculated, at 0 K. Heat that the spins carry is left out, and so is their scattering of phonons. That scattering would lower the lattice's part, above all where the spins are disordered. In our test at 300 K, MnF₂, MnO and MnTe, and NiO and Fe₂O₃ with a U, came out at 0.7 to 1.4 times their measured conductivities, but Cr₂O₃ at 3.4 times.", "An element's sites are numbered in the order in which the structure lists them.", "Wavevectors q are in the reciprocal axes of the conventional cell.", "The remaining notes are on the crystal's structure and ground state.", "Without a U, the gap in r²SCAN+rVV10 of a compound with moments on an open d shell can be several times too narrow.", "r²SCAN+rVV10 can choose the wrong magnetic order, or give one to a crystal that really has none."], "caution": "Some of these results are doubtful; see the notes after them.", "structure": {"cell": {"a": 4.825, "b": 5.131, "c": 8.432, "alpha": 75.56, "beta": 87.9, "gamma": 62.92}, "sites": [["Cu", "1a", 0, 0, 0], ["V", "2i", 0.2285, 0.5108, 0.7321], ["F", "2i", 0.1705, 0.2662, 0.2781], ["F", "2i", 0.1937, 0.2551, 0.9312], ["F", "2i", 0.2068, 0.2691, 0.6307], ["F", "2i", 0.2576, 0.7393, 0.8708], ["F", "2i", 0.2849, 0.741, 0.5632], ["F", "2i", 0.3601, 0.7124, 0.2124]], "relaxed_in": "r²SCAN+rVV10", "starting_structure": "a guess, made by putting other elements into another crystal's structure, and relaxing or resizing it with learned potentials"}, "values": {"conductivity_W_per_m_K": null}, "ground_state": {"method": "r²SCAN+rVV10", "program": "dft", "energy_above_hull_meV_per_atom": 0, "magnetic_order": "ferromagnetic", "kind_of_order_is_decided_in_this_method": false}, "notes_on_the_results": {"notes": ["The conductivity isn't settled, since at 600 K the calculated widths of its phonons are on average 12.8% of their frequencies, and we trust this perturbation theory only up to 8%. Without four-phonon scattering, whose calculated rates are unsure once they are so high, the mean width would be 6.4%. The fitted force constants give no imaginary phonon.", "Much of the heat would pass by tunnelling between modes, which this method overestimates in a crystal of weakly bound layers, chains or molecules. The solution itself came to 0.96 W/(m K), as a mean over directions. That and the figures below may be far off, and count as no values. In our tests, crystals that were too anharmonic mostly came out at 0.4 to 0.9 times their measured conductivities, but CuI at 4 times. The force constants were fitted to the forces in 142 randomly displaced supercells, with Born charges found by perturbation theory with PBEsol+U, on the crystal as relaxed in that, with a U of 7 eV on Cu and 2.4 eV on V.", "By direction, the solution came to 0.92 W/(m K) along a, 1.34 along b and 0.75 along c, and its principal values are 0.68, 0.87 and 1.35. The lowest lies 20° from the normal to a and b. The lowest isn't settled, since much of it is tunnelling between modes, which this method overestimates across weakly bound layers or chains.", "The heat capacity is 3.23 MJ/(m³ K). In displacements as large as classical thermal motion's, the cubic forces are 25% of the harmonic ones. The strongest bonds set that figure, which says little of a loosely held atom. Over all the modes, most of which carry little heat, the phonons' widths are on average 12.8% of their frequencies, and would be 6.4% without four-phonon scattering. Four-phonon collisions make 36% of the scattering of those that carry the heat.", "Half of the heat is carried by phonons below 45 cm⁻¹, and nine tenths below 374, in a spectrum that reaches 817 and whose widest gap runs from 658 to 717. Half is carried by free paths of over 3.0 nm, in modes that hold 0.89% of the heat capacity. Half is carried by phonons that are faster than 2.1 km/s, and half by those that live longer than 1.3 ps. These medians follow whichever modes still carry the heat, so more scattering can raise them.", "By frequency, in steps of 100 cm⁻¹ from zero, the shares of the heat are 79, 5, 4, 3, 2, 2 and 2%, with 3% above 700. By branch, counted from the lowest at each wavevector, the first 6 carry 23, 25, 26, 2, 1 and 1%, and the other 39 together 22%.", "These are the 8 modes with the largest shares of the heat on this mesh of 495 wavevectors, each with its number of equivalent wavevectors, its frequency, speed and lifetime, and their joint share: branch 3 at q = (0, 1/9, 0), ×2, 38 cm⁻¹, 4.5 km/s, 4.0 ps, 3.3%; branch 3 at q = (1/11, 1/9, 0), ×2, 33 cm⁻¹, 4.2 km/s, 3.6 ps, 2.6%; branch 1 at q = (1/11, 0, 0), ×2, 13 cm⁻¹, 2.5 km/s, 9.7 ps, 2.3%; branch 3 at q = (1/11, 1/9, 1/5), ×2, 38 cm⁻¹, 4.2 km/s, 2.6 ps, 1.9%; branch 3 at q = (1/11, 0, 0), ×2, 22 cm⁻¹, 3.3 km/s, 4.4 ps, 1.7%; branch 3 at q = (0, 1/9, 1/5), ×2, 43 cm⁻¹, 4.3 km/s, 2.2 ps, 1.7%; branch 2 at q = (1/11, 1/9, 0), ×2, 20 cm⁻¹, 2.5 km/s, 5.5 ps, 1.3%; branch 2 at q = (0, 1/9, 0), ×2, 20 cm⁻¹, 2.6 km/s, 4.6 ps, 1.2%. The modes nearest Γ also stand for the longer waves that the mesh misses, so their shares, and those of the lowest frequencies, depend on the mesh. The four-phonon rates are sampled at random, so the lifetime and share of a mode that is scattered mostly that way can be far off.", "It would be 36% higher without four-phonon scattering, the same with one isotope of each element, and the same by relaxation times, which treat every collision as resisting the flow. Tunnelling between modes gives 58% of it, or 0.56 W/(m K), which is left out of the shares of the heat above. Our own correction for the longest sound waves, which phono3py's mesh samples poorly, gives 6% of the conductivity. In grains of 100 nm, whose walls scatter every phonon, it is 0.94 W/(m K), or 98% as much. That includes 0.56 W/(m K) of tunnelling, which was calculated again with the walls' scattering added to the modes' widths. Of the heat in those grains, tunnelling aside, half is carried below 47 cm⁻¹ and nine tenths below 393, and the lowest three branches carry 73%. Tunnelling isn't calculated again for the mean values without four-phonon scattering and with one isotope of each element, but is held at 0.56 W/(m K).", "By the fitted force constants, the lowest optical mode at Γ is 79 cm⁻¹, moving the atoms mostly along b, with 78% of its kinetic energy on F (28% on F1 and 16% on F5) and 22% on V; and the lowest mode of the waves that double the cell, at q = (0, 0, 1/2), is 25 cm⁻¹, moving the atoms mostly along b, with 56% of its kinetic energy on F (12% on F2 and 11% on F4), 25% on V and 19% on Cu. Under 40 cm⁻¹ the fit can be off by tens of cm⁻¹, and can hide a weak instability. A mode can be low because its atoms are heavy, so these shares needn't show which atom is held most loosely.", "At 600 K its phonons are strongly damped. Heat then also shifts their frequencies, which is left out, and can change the value by a third or more.", "A separate calculation of its harmonic spectrum, by frozen waves, found no imaginary mode at its own wavevectors.", "The remaining notes are on the crystal's structure and ground state.", "The magnetic order is undecided, since the lowest states are too close to rank with confidence."]}, "run_times": {"this_property": ["Drawing of randomly displaced supercells: 2 s on 4 vCPUs (AMD EPYC).", "r²SCAN+rVV10 single point, 146 runs (spin-polarised): from 13 s (45 atoms, 2×2×2 k-mesh) to 88 s (75 atoms, 3×3×3 k-mesh) on 16 vCPUs (AMD EPYC), summing to 72 min.", "PBEsol+U single point, 4 runs (15 atoms, spin-polarised): from 9 s (32 k-points, light settings) to 19 s (75 k-points) on 4 vCPUs (AMD EPYC), summing to 55 s.", "PBEsol+U search for the lowest filling of the orbitals, 2 runs (15 atoms, 18 k-points, spin-polarised, light settings): 10 to 16 s each on 4 vCPUs (AMD EPYC).", "PBEsol+U relaxation, 3 runs (15 atoms, spin-polarised): from 11 s (60 k-points, 2 steps) to 41 s (75 k-points, 15 steps) on 16 vCPUs (AMD EPYC), summing to 76 s.", "PBEsol+U single point with band energies, 2 runs (15 atoms, 196 k-points, spin-polarised): 19 s (bands at 36 k-points) and 20 s (bands at 133 k-points) on 16 vCPUs (AMD EPYC).", "PBEsol+U DFPT permittivity and Born charges with their ground state (15 atoms, 60 k-points, further k-points of its own for the field's response, spin-polarised): 39 s on 16 vCPUs (AMD EPYC).", "phono3py and FourPhonon, phonon Boltzmann transport with three-phonon scattering and randomly sampled four-phonon processes, after a fit of force constants to given forces (15 atoms, 495 three-phonon q-points): 12 min on 16 vCPUs (AMD EPYC).", "Together these used 23 vCPU-hours."]}}